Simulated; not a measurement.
{"formula": "Ti5In4", "space_group": "I4/mmm", "property": "altermagnetism and spin splitting", "method": {"name": "r²SCAN", "program": "dft", "known_error": "Its classing of a given order agreed with a second analysis for all 137 antiferromagnets in our tests, so it is as sure as the calculated order and structure."}, "caution": "The crystal's structure or ground state is in some doubt; see the notes after the results.", "structure": {"cell": {"a": 10.171, "c": 3.318}, "sites": [["Ti", "2a", 0, 0, 0], ["Ti", "8i", 0.3422, 0, 0], ["In", "8h", 0.333, 0.333, 0]], "relaxed_in": "r²SCAN", "starting_structure": "a calculated one from the Alexandria database"}, "values": {"is_altermagnet": false, "largest_spin_moment_within_a_sphere_μB": 0.65}, "ground_state": {"method": "r²SCAN", "program": "dft", "energy_above_hull_meV_per_atom": 76, "magnetic_order": "antiferromagnetic"}, "notes_on_the_results": {"notes": ["In the calculated order, spins are opposed in all of the Ti2–Ti2 pairs at 3.21 Å and in all of the Ti1–Ti1 pairs at 3.32 Å. An element's sites are numbered as they come in the structure. The real crystal's pattern can be another.", "It isn't an altermagnet, since a translation takes one spin's atoms to the other's, which makes the two spins' bands the same at every k-point. None of the orders that were searched is one.", "The remaining notes are on the crystal's structure and ground state.", "DFT often gives a metal weak moments that the real one lacks, so this one's may not be real.", "In its magnetic order, a distortion strains the crystal by up to 0.7% and shifts atoms by up to 0.04 Å, which is averaged out in the structure that is given."]}}